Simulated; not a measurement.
{"film": "amorphous In–Ga–Zn oxide (In:Ga:Zn = 1:1:4)", "defect": "an oxygen vacancy", "method": "Plane-wave PAW DFT in VASP 6.6.1, with the potentials In_d, Ga_d_GW, Zn, O and H, at 450 eV, in a periodic amorphous cell of about 72 metal atoms, made self-consistent at the one k-point (¼, ¼, ¼). Each run begins with a rough one in PBEsol, which in a charged cell gives a BRMIX warning, as it starts from neutral atoms. Every run is a single point at a structure that r²SCAN relaxed in our DFT code, in a cell that a learned potential had quenched. A defect's structure is a minimum from a search about one site. It needn't be the lowest there, nor its charge the stable one. The cell has one defect for about 100 O, and a uniform background cancels any charge. Its O are matched to the perfect film's by the least movement, which also names any vacant site, and a distance from the defect is from the nearest of that site and its H. r²SCAN and LAK are meta-GGAs, and HSE06 is a screened hybrid. A shift is a core electron's binding energy, as XPS sees it, less its element's mean in the perfect cell. An initial-state shift has no hole, and is that of the depth of r²SCAN's 1s level, for the metals too. A shift with the hole comes from the cost in total energy of taking an electron from one atom's O 1s, In 3d, Ga 2p or Zn 2p shell and out of the cell, while the valence electrons relax, without spin, and the atoms and the other core electrons are held. That cost less the 1s level's depth is set against its mean over eight O, or two atoms of that metal, drawn at random from the perfect cell, and the difference is added to the initial-state shift. A defect's cell is aligned with the perfect one on the levels of the half of the atoms that lie furthest from the defect. The atoms described are any hydroxyl's O, the nearest metal to any H on metal and, where electrons are trapped, the nearby metal or pair of metals whose spheres gain most s electrons in r²SCAN. Beside an H, those must also match the metals that hold the electrons in our DFT code. If that leaves no O or no metal, the most changed one is added, which is that within 4 Å whose 1s level the defect moves most, up or down. In, Ga and Zn count as bonded to O within 2.65, 2.35 and 2.5 Å, and to H within 2.45, 2.2 and 2.25, and H to O within 1.3.", "film's_making": "The film is modelled by 6 cubic, periodic and stoichiometric cells of 156 atoms, with no surface and no hydrogen of their own. A learned potential cooled each from a melt, at 10 K/ps from 1,900 to 700 K, at no pressure. 2 more of this film's cells were dropped for beginning to crystallise. r²SCAN relaxed the cells to zero pressure, though a cube keeps a shear stress of about 1 GPa, and aged them: it put a vacancy (neutral, and +2) or a proton at each O, or a hydride beside each metal atom, relaxed, undid that and relaxed again, and kept any form that was over 0.04 eV lower with no O–O or metal–metal bond. A wider search can still find lower ones. A sputtered or ALD film isn't made so, and its structure may differ.", "known_errors": "An initial-state shift can have the wrong sign beside a defect: in our first 450 or so defects, r²SCAN's hole added 0.4 to 1.0 eV at a hydroxyl, and took 0.3 to 1.0 eV from a metal with trapped electrons, 0.2 ± 0.1 from a hydride's metal and 0.1 ± 0.2 from an O beside a vacancy. Beside a charged defect that was alone, with no free carriers, the shifts would be roughly 0.2 eV higher for each positive charge and lower for each negative one, which can be 100% of them, and that isn't added. The few drawn atoms leave the zero of the shifts with a hole unsure by about 0.04 eV, or 8% of a shift of 0.5 eV. In five defects' cells, a cutoff of 600 eV or four k-points moved r²SCAN's shifts by at most 0.01 eV, or 2% of their mean size. Between gases, such shifts were within about 5% of those of PySCF with all electrons, though each metal had only two or three gases. No larger cell was tried, and no second code has repeated a film.", "lab_check": "Against hydroxyls' measured O 1s shifts in eight crystalline hydroxides and oxyhydroxides, r²SCAN's were 14% (0.16 eV) off on average, mostly too small, which passes our bar of 25%. LAK's and HSE06's were 12% off. In amorphous InGaZnO₄, ZnGa₂O₄ and ZnAl₂O₄, seven separations of O 1s from a metal's line, less the same in that metal's own oxide, were 92% (0.23 eV) off in r²SCAN, which misses that bar, though the sources themselves scatter by 0.1 to 0.3 eV. The shifts of metal–metal bonds in GaSe and InSe had the right sign and were 33% too small, but are too few for a test. No shift at a vacancy or a hydride was checked.", "series": "XPS shifts: oxygen vacancies in amorphous In–Ga–Zn oxide (In:Ga:Zn = 1:1:4)", "cell": {"name": "cell 6, site 108", "atoms_with_no_defect": "In12 Ga12 Zn48 O84", "side_Å": 12.51, "film's_density_g/cm³": 5.7}, "charge": "+2", "metals_about_the_vacant_site_in_the_perfect_film": "InZn2", "atoms_within_4_Å_of_the_defect_or_described_below,_by_their_numbers_in_this_cell,_xyz_in_Å": "the vacant site: 0.00 0.00 0.00; Zn 70: -1.51 0.13 1.20; O 91: -0.54 2.00 0.77; Zn 45: 0.81 -2.07 0.14; Zn 29: 1.18 2.33 -0.03; O 135: -0.31 -0.62 2.63; O 111: 2.20 -1.23 1.12; O 101: 1.65 1.55 -1.75; In 1: 1.62 0.23 2.56; O 151: 1.92 -1.86 -1.44; O 79: -2.42 -1.68 0.98; O 82: -3.01 1.12 0.54; O 76: 2.42 1.82 1.45; In 9: -0.08 1.58 -3.00; Zn 27: -2.14 2.62 -0.34; O 127: -1.88 2.02 -2.20; O 85: 0.02 -0.41 -3.55; O 116: -0.28 -3.57 -0.12; Ga 16: 3.37 -1.58 -0.33; Zn 68: -2.22 -3.17 -0.28; Zn 28: 1.47 -1.62 -3.24; Zn 43: -0.78 2.98 2.44", "atoms": [{"line": "O 1s of atom 101", "is": "the most changed O within 4 Å", "neighbours_(and_how_many_O_each_metal_has)": "Ga at 1.87 Å (4 O), Zn at 1.94 Å (4 O), In at 2.13 Å (5 O)", "from_the_defect_Å": 2.86, "in_the_perfect_film": "Ga at 1.90 Å (4 O), Zn at 2.03 Å (4 O), Zn at 2.14 Å (4 O), In at 2.17 Å (4 O)", "moved_from_there_Å": 0.4, "initial-state_shift_in_r²SCAN_eV": -0.21, "of_which_the_change_from_the_perfect_film_eV": -0.68, "shift_with_the_hole_eV": {"r²SCAN": -0.29, "LAK": -0.28, "HSE06": -0.28}}, {"line": "Zn 2p of atom 45", "is": "the most changed metal within 4 Å", "neighbours": "O at 1.87, 1.89 and 1.94 Å; nearest metal Ga at 2.65 Å", "from_the_defect_Å": 2.23, "in_the_perfect_film": "O at 1.92, 1.93, 1.96 and 2.08 Å; nearest metal Ga at 2.75 Å", "moved_from_there_Å": 0.36, "initial-state_shift_in_r²SCAN_eV": 1.02, "of_which_the_change_from_the_perfect_film_eV": 0.86, "shift_with_the_hole_eV": {"r²SCAN": 0.83, "LAK": 0.83, "HSE06": 0.92}}], "other_atoms_within_4_Å": {"columns": "the atom (and its neighbours), its distance from the defect in Å, its initial-state shift in r²SCAN, and the change in that from the perfect film, in eV", "rows": ["Zn 70 (4 O) 1.94 0.54 0.66", "O 91 (Zn4) 2.21 0.06 0.41", "Zn 29 (4 O) 2.61 -0.21 -0.24", "O 135 (In2Zn2) 2.72 0.29 0.20", "O 111 (InGaZn, was InGa2Zn) 2.76 -0.09 -0.35", "In 1 (5 O) 3.03 -0.07 -0.27", "O 151 (GaZn2) 3.04 -0.62 -0.14", "O 79 (InZn3) 3.11 0.18 -0.07", "O 82 (GaZn2) 3.26 -0.68 -0.40", "O 76 (In2Zn2) 3.36 0.35 -0.08", "In 9 (5 O, was 4 O) 3.39 -0.15 -0.20", "Zn 27 (4 O) 3.40 -0.23 0.25", "O 127 (InZn2) 3.53 -0.41 -0.16", "O 85 (InGaZn) 3.57 -0.45 -0.24", "O 116 (Zn4) 3.58 0.79 0.15", "Ga 16 (4 O) 3.73 -0.10 -0.14", "Zn 68 (4 O) 3.88 0.19 -0.09", "Zn 28 (4 O) 3.91 -0.54 -0.07", "Zn 43 (4 O) 3.93 0.05 -0.02"]}, "initial-state_shifts_in_r²SCAN_of_the_cell's_83_O": {"mean_change_from_the_perfect_film_of_the_11_within_4_Å_eV": -0.12, "greatest_eV": {"here": 0.79, "at_the_same_sites_in_the_perfect_film": 0.64}, "number_over_+0.8_eV": {"here": 0, "at_the_same_sites_in_the_perfect_film": 0}}, "rough_addition_to_the_shifts_beside_the_defect_if_it_were_alone,_with_no_background_or_free_carriers,_as_a_point_charge_in_the_film's_calculated_static_permittivity_eV": 0.44, "mean_seconds_for_one_hole_on_16_vCPUs,_with_the_last_two_starting_from_r²SCAN's_orbitals": {"the start in PBEsol": 193, "r²SCAN": 292, "LAK": 375, "HSE06": 2296}, "run_times": ["r²SCAN ground state, with core levels and field gradients, in VASP, 2 runs (155 to 156 atoms): 611 to 728 s each on 16 vCPUs (Intel Xeon).", "single points with a core hole in r²SCAN, then LAK, then HSE06, in VASP, 2 runs (155 atoms): 2,570 to 3,746 s each on 16 vCPUs (AMD EPYC, Intel Xeon).", "LAK ground state, with core levels and field gradients, in VASP (155 atoms): 721 s on 16 vCPUs (AMD EPYC).", "HSE06 ground state, with core levels and field gradients, in VASP (155 atoms): 3,050 s on 16 vCPUs (AMD EPYC)."]}